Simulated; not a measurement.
{"formula": "Bi2CuTiO6", "space_group": "P2_1/c", "property": "effective masses", "method": {"name": "r²SCAN without spin–orbit coupling or phonons, as the bare bands' conductivity masses, averaged over each edge's carriers at 300 K", "program": "The DFT code and BoltzTraP2 26.3.1"}, "notes": ["A carrier's mass is the harmonic mean over directions.", "The distance to the next band is the least at one k-point, among the states within 0.1 eV of the edge.", "Spin–orbit coupling on its heavy atoms can change the masses markedly.", "The moments are held in their order, which a real crystal may have lost at 300 K. Another order, even of nearly the same energy, can halve or double a heavy mass.", "Values are capped at 50 mₑ. A heavier mass is only rough, and the interpolation's noise can make it far too light.", "The remaining notes are on the crystal's structure and ground state.", "r²SCAN binds monovalent Cu in oxides too weakly against divalent Cu and the metal, by about 0.1 eV for each Cu atom in our test against measurement. So it makes Cu₂O unstable against CuO and Cu, though the real one is stable.", "r²SCAN can choose the wrong magnetic order, or give one to a crystal that really has none."], "caution": "Some of these results are doubtful; see the notes after them.", "values": {"electron_mass_mₑ": 18, "electron_masses_by_direction_mₑ": {"along a": 9.8, "along b": 16, "normal to the ab plane": "over 50"}, "electron_density_of_states_mass_mₑ": 21, "effective_density_of_conduction_states_at_300_K_per_cm3": 2.4e+21, "distance_to_the_next_conduction_band_of_its_spin_eV": 0.0, "hole_mass_mₑ": 1.4, "hole_masses_by_direction_mₑ": {"at 27° from the normal to the bc plane": 0.8, "along b": 1.8, "at 7° from [10−1]": 2.6}, "hole_density_of_states_mass_mₑ": 1.4, "effective_density_of_valence_states_at_300_K_per_cm3": 4e+19, "distance_to_the_next_valence_band_of_its_spin_eV": 0.14}, "structure": {"cell": {"a": 5.309, "b": 5.496, "c": 9.838, "beta": 121.1}, "sites": [["Bi", "4e", 0.2192, 0.0474, 0.7391], ["Cu", "2a", 0, 0, 0], ["Ti", "2d", 0.5, 0, 0.5], ["O", "4e", 0.1579, 0.2044, 0.4568], ["O", "4e", 0.2345, 0.7116, 0.4371], ["O", "4e", 0.3893, 0.0433, 0.2794]], "relaxed_in": "r²SCAN", "starting_structure": "a calculated one from the Alexandria database"}, "ground_state": {"method": "r²SCAN", "program": "dft", "energy_above_hull_meV_per_atom": 88, "magnetic_order": "antiferromagnetic"}, "notes_on_the_results": {"notes": ["Electrons: 9.76 mₑ along a, 15.9 along b and 270 normal to the ab plane, with a harmonic mean of 17.7. Their density-of-states mass, with all bands and valleys, is 21.1 mₑ. At the edge's own wavevector, the next band of its spin lies 0.01 eV higher. Among the states within 0.1 eV of the edge, that vertical distance falls to zero.", "The gap of these bands, 1.29 eV, is well under HSE06's, 2.93, but HSE06 can overstate the gaps of such compounds, so either may be the nearer.", "The magnetic cell is twice as large as the crystal's primitive cell. That folds the bands, so the next band can be the same one, brought from another wavevector.", "The remaining notes are on the crystal's structure and ground state.", "Without a U, the gap in r²SCAN of a compound with moments on an open d shell can be several times too narrow."], "on_the_method": {"known_error": "We have no test on magnets or on bands as narrow as its electrons', whose masses depend strongly on the functional, and whose real carriers often hop as small polarons."}}, "run_times": {"this_property": ["r²SCAN single point with band energies, 7 runs (40 atoms, 100 k-points, spin-polarised): from 81 s (bands at 39 k-points) to 4.1 min (bands at 272 k-points) on 16 vCPUs (AMD EPYC), summing to 18 min.", "BoltzTraP2, band interpolation and Boltzmann transport (40 atoms, 16 bands, 529 irreducible k-points): 6 s on 4 vCPUs (AMD EPYC).", "Together these used 4.9 vCPU-hours."]}}